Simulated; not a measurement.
{"formula": "C16H11Cl2CuN3O2", "space_group": "P-1", "property": "orbital make-up of the electronic states", "method": {"name": "r²SCAN+rVV10, with Löwdin's projections of the states", "program": "our DFT code", "known_error": "In our tests on 61 crystals, our DFT code and VASP agreed within 0.05 eV on a centre and 1 point on a share nine times in ten, but another choice of orbitals often changes a share by 10 to 60% of itself, and typically moves a centre by 0.1 eV, or by 0.3 for an early metal's d and 0.7 for a metal's p."}, "notes": ["Our DFT code projects the states on free atoms' orbitals, made orthogonal by Löwdin's method, and our own script averages over energy, so counts and shares are approximate.", "A shell's centre is the mean energy of the middle 80% of its filled states, over all its element's atoms, and its marks are the means around their 10% and 90% points. Its count includes its share of the bonds, so a formally empty shell has one too.", "What a shell has below the lowest energy that is counted, as in the 2s bands of N, O and F, is left out, so its count can be short.", "Energies are from the valence-band top, and states are counted down to −12 eV. A shell may have gaps between its marks, so its centre is a mean and needn't be a level. Weight in a distant band can pull a mark far out, and the centre too.", "The shares of the highest filled and the lowest empty state are means over any states that are degenerate with them. Those within 0.3 eV can differ, since a flatter band nearby can outweigh that state.", "The rest of the states lies in shells that aren't named, such as most elements' outer s, or in no orbital, as between the atoms. Most metals' empty p shells aren't projected on, so their neighbours' counts and shares take in part of that weight.", "The remaining notes are on the crystal's structure and ground state.", "r²SCAN binds monovalent Cu in halides too weakly against divalent Cu and the metal, by 0.3 to 0.5 eV for each Cu atom in our tests against measurement. So it makes the real CuCl, CuBr and CuI unstable, and halides with less Cu too stable.", "Without a U, the gap in r²SCAN+rVV10 of a compound with moments on an open d shell can be several times too narrow.", "r²SCAN+rVV10 can choose the wrong magnetic order, or give one to a crystal that really has none."], "values": {"filled_shells": {"Cu 3d": {"electrons_per_atom": 9.3, "centre_eV": -2.1, "lower_mark_eV": -3.9, "upper_mark_eV": -0.5}, "C 2p": {"electrons_per_atom": 2.7, "centre_eV": -5.3, "lower_mark_eV": -9.9, "upper_mark_eV": -1.5}, "O 2p": {"electrons_per_atom": 4.4, "centre_eV": -4.39, "lower_mark_eV": -8.8, "upper_mark_eV": -1.4}, "N 2p": {"electrons_per_atom": 3.2, "centre_eV": -5.51, "lower_mark_eV": -10.0, "upper_mark_eV": -1.6}, "H 1s": {"electrons_per_atom": 0.7, "centre_eV": -5.74, "lower_mark_eV": -10.0, "upper_mark_eV": -3.3}, "Cl 3p": {"electrons_per_atom": 5.6, "centre_eV": -1.53, "lower_mark_eV": -3.3, "upper_mark_eV": -0.3}}, "shares_within_0.3_eV_of_the_valence_band_top_percent": {"Cl 3p": 47, "Cu 3d": 33, "N 2p": 8, "C 2p": 6, "O 2p": 1, "the rest": 4}, "shares_within_0.3_eV_of_the_conduction_band_bottom_percent": {"Cu 3d": 54, "Cl 3p": 26, "N 2p": 10, "C 2p": 3, "H 1s": 1, "the rest": 7}, "shares_of_the_highest_filled_state_percent": {"Cl 3p": 51, "Cu 3d": 26, "N 2p": 11, "C 2p": 5, "H 1s": 1, "the rest": 6}, "shares_of_the_lowest_empty_state_percent": {"Cu 3d": 53, "Cl 3p": 25, "N 2p": 11, "C 2p": 3, "H 1s": 1, "the rest": 8}}, "structure": {"cell": {"a": 8.279, "b": 9.233, "c": 10.339, "alpha": 83.47, "beta": 85.61, "gamma": 70.65}, "sites": [["Cu", "2i", 0.0846, 0.0995, 0.3782], ["C", "2i", 0.0094, 0.3116, 0.9255], ["C", "2i", 0.0162, 0.1824, 0.0094], ["C", "2i", 0.0792, 0.4104, 0.3352], ["C", "2i", 0.1068, 0.5461, 0.3534], ["C", "2i", 0.1575, 0.3526, 0.8943], ["C", "2i", 0.1691, 0.0939, 0.0672], ["C", "2i", 0.1696, 0.4857, 0.8138], ["C", "2i", 0.2377, 0.5381, 0.4327], ["C", "2i", 0.2696, 0.6826, 0.7458], ["C", "2i", 0.2925, 0.2664, 0.4727], ["C", "2i", 0.3091, 0.2655, 0.958], ["C", "2i", 0.3145, 0.1373, 0.0441], ["C", "2i", 0.3108, 0.535, 0.8163], ["C", "2i", 0.3318, 0.3964, 0.4938], ["C", "2i", 0.3722, 0.7882, 0.7318], ["C", "2i", 0.4662, 0.438, 0.8759], ["O", "2i", 0.3977, 0.5391, 0.1285], ["O", "2i", 0.4572, 0.3018, 0.9406], ["N", "2i", 0.0558, 0.5954, 0.7365], ["N", "2i", 0.116, 0.7174, 0.6971], ["N", "2i", 0.1692, 0.2737, 0.3936], ["H", "2i", 0.0273, 0.6564, 0.3107], ["H", "2i", 0.0988, 0.8486, 0.9689], ["H", "2i", 0.1121, 0.6185, 0.1139], ["H", "2i", 0.1752, -0.0076, 0.1332], ["H", "2i", 0.2608, 0.6444, 0.4464], ["H", "2i", 0.3172, 0.88, 0.7963], ["H", "2i", 0.3612, 0.1531, 0.5178], ["H", "2i", 0.3702, 0.8442, 0.6331], ["H", "2i", 0.4311, 0.0738, 0.0937], ["H", "2i", 0.4345, 0.3833, 0.5577], ["H", "2i", 0.5026, 0.7243, 0.7595], ["Cl", "2i", 0.0415, 0.0768, 0.6363], ["Cl", "2i", 0.3527, 0.9272, 0.3617]], "relaxed_in": "r²SCAN+rVV10", "starting_structure": "a measured one from the Crystallography Open Database"}, "ground_state": {"method": "r²SCAN+rVV10", "program": "our DFT code", "energy_above_hull_meV_per_atom": 270, "magnetic_order": "antiferromagnetic"}, "run_times": {"this_property": ["Our DFT code, r²SCAN+rVV10 single point with density of states (140 atoms, 3×3×3 k-mesh, 175-point k-mesh for the density of states, spin-polarised): 53 min on 16 vCPUs (Intel Xeon)."]}}